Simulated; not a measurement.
{"formula": "HfTi4Mn", "space_group": "C2/m", "property": "plasma frequency and Fermi velocity", "method": {"name": "r²SCAN", "program": "The DFT code and BoltzTraP2 26.3.1", "known_error": "In our tests on 28 metals, its plasma frequencies missed the measured ones by 13% in the median and were mostly too high, most of all in the magnets Fe and FeSn, at 1.7 and 2.6 times the measured."}, "notes": ["BoltzTraP2 interpolated the bands from 1598 irreducible k-points. The sums over the Fermi surface are at 300 K, without spin–orbit coupling. The plasma frequency is Drude's, unscreened. All electrons are taken to have one mean free path λ, which isn't calculated. Correlations that make electrons heavier are left out."], "values": {"plasma_frequency_eV": 2.73, "rms_fermi_velocity_1e5_m_per_s": 2.6, "resistivity_times_mean_free_path_1e-16_ohm_m2": 18.3, "lowest_plasma_frequency_eV": 2.41, "highest_plasma_frequency_eV": 3.23, "resistivity_times_mean_free_path_along_best_axis_1e-16_ohm_m2": 13.6, "resistivity_times_mean_free_path_along_worst_axis_1e-16_ohm_m2": 23.5}, "structure": {"cell": {"a": 9.591, "b": 4.476, "c": 5.515, "beta": 122.62}, "sites": [["Hf", "2a", 0, 0, 0], ["Ti", "4i", 0.2843, 0, 0.6385], ["Ti", "4i", 0.3579, 0, 0.2037], ["Mn", "2c", 0, 0, 0.5]], "relaxed_in": "r²SCAN", "starting_structure": "a calculated one from the Alexandria database"}, "ground_state": {"method": "r²SCAN", "program": "dft", "energy_above_hull_meV_per_atom": 40, "magnetic_order": "none"}, "notes_on_the_results": {"notes": ["The plasma frequency is 3.23 eV at 5° from the normal to the ab plane, 2.47 along b and 2.41 at 5° from a, with a root mean square of 2.73. On their own k-mesh, these sums have 0.70 states per eV and atom at the Fermi level.", "The resistivity times λ is 13.6 × 10⁻¹⁶ Ω m² at 9° from the normal to the ab plane, 21.0 along b and 23.5 at 9° from a, with a harmonic mean of 18.3."]}, "run_times": {"this_property": ["r²SCAN single point with band energies, 5 runs (6 atoms, 480 k-points): from 9 s (bands at 241 k-points) to 21 s (bands at 1,598 k-points) on 16 vCPUs (AMD EPYC), summing to 67 s.", "BoltzTraP2, band interpolation and Boltzmann transport, 3 runs (6 atoms, 6 bands): from 5 s (241 irreducible k-points) to 17 s (1,598 irreducible k-points) on 4 vCPUs (AMD EPYC), summing to 29 s.", "Together these used 20 vCPU-minutes."]}}